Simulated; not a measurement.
{"formula": "YPd3Si", "space_group": "P4mm", "property": "relaxed structure and formation energy", "method": {"name": "r²SCAN", "program": "dft", "known_error": "On alloys and other crystals with few anions or none in our tests, it missed measured formation enthalpies by 0.05 eV per atom and volumes by 1.5% on average. Its competing phases and elements may have used any of our builds. Put on one zero, their energies agreed within 0.13 meV per atom in nine of ten, but about one magnetic run in fifty ended in another state."}, "notes": ["A learned potential took the relaxation's first steps, and DFT finished it. No distortion of lower symmetry was looked for, except any that an order of spins or orbitals brings, so the crystal may be unstable against one.", "The hull is built from a list of measured and predicted phases of these elements, in the same method. Most of those were relaxed by a learned potential and then loosely by DFT, which in a few left the potential's cell as it was.", "In our tests the cohesive energies of 22 transition metals missed by 0.4 eV per atom on average, and a compound carries its elements' errors in proportion.", "The states at the Fermi level are averaged over about 0.1 eV.", "A label such as Pd1 counts that element's sites, in the structure's order.", "The formation energy is relative to hcp Y (ferromagnetic in r²SCAN, unlike the real metal; the moments lower that metal by about 40 meV per Y atom), fcc Pd (ferromagnetic in r²SCAN, unlike the real metal; the moments lower that metal by about 10 meV per Pd atom) and diamond Si.", "Our list of phases has no other structure of this formula, so none was compared."], "structure": {"cell": {"a": 4.044, "c": 5.387}, "sites": [["Y", "1a", 0, 0, 0], ["Pd", "1b", 0.5, 0.5, 0.1562], ["Pd", "2c", 0.5, 0, 0.5015], ["Si", "1b", 0.5, 0.5, 0.7318]], "relaxed_in": "r²SCAN", "before_relaxation": {"source": "a guess, made by putting other elements into a structure that a learned potential had relaxed, and scaling its cell", "space_group": "P4mm", "cell": {"a": 4.071, "c": 5.566}, "sites": [["Y", "1a", 0, 0, 0], ["Pd", "1b", 0.5, 0.5, 0.1412], ["Pd", "2c", 0.5, 0, 0.4959], ["Si", "1b", 0.5, 0.5, 0.729]]}}, "values": {"formation_energy_eV_per_atom": -0.888, "energy_above_hull_meV_per_atom": 54, "cohesive_energy_eV_per_atom": 5.11, "band_gap_eV": 0.0, "states_at_fermi_level_per_eV_per_atom": 0.53, "unenhanced_sommerfeld_coefficient_mJ_per_K2_per_mol_of_atoms": 1.25, "density_g_per_cm3": 8.22, "volume_Å3_per_atom": 17.62, "magnetic_order": "none", "dimensions_of_bonding": 3, "is_polar": true, "nearest_neighbours_Å": {"Pd–Si": 2.29, "Y–Pd": 2.98}, "neighbours": {"Y": "12 Pd (4 at 2.98, 4 at 3.36 and 4 at 3.37 Å) and 4 Si at 3.20 Å", "Pd1": "1 Si at 2.29 Å, 4 Pd at 2.75 Å and 4 Y at 2.98 Å", "Pd2": "2 Si at 2.37 Å (117° apart), 6 Pd (2 at 2.75 and 4 at 2.86 Å) and 4 Y (2 at 3.36 and 2 at 3.37 Å)", "Si": "5 Pd (1 at 2.29 and 4 at 2.37 Å) and 4 Y at 3.20 Å [1 more Pd at 3.10 Å]"}, "lowest_mixture_of_other_formulas": [{"formula": "Y2Pd5Si2", "space_group": "P4/mmm", "share_of_atoms": 0.683, "formation_energy_eV_per_atom": -0.974, "structure_is_from": "Alexandria"}, {"formula": "Y3Pd20Si6", "space_group": "Fm-3m", "share_of_atoms": 0.2, "formation_energy_eV_per_atom": -0.834, "structure_is_by_analogy": true}, {"formula": "Y4Pd12Si", "space_group": "Im-3m", "share_of_atoms": 0.117, "formation_energy_eV_per_atom": -0.943, "structure_is_by_analogy": true}], "energy_above_that_mixture_meV_per_atom": 54}, "notes_on_the_results": {"notes": ["No lower state came from starting with parallel spins."]}, "run_times": {"relaxation_and_ground_state": ["The learned potential PET-MAD, first guess at the structure, which DFT may not use (5 atoms): 15 s on 4 vCPUs (AMD EPYC).", "r²SCAN single point, 5 runs (5 atoms): from 6 s (360 k-points, light settings) to 13 s (972 k-points) on 4 vCPUs (AMD EPYC), summing to 47 s.", "r²SCAN relaxation (5 atoms, 567 k-points, 6 steps): 16 s on 4 vCPUs (AMD EPYC).", "r²SCAN single point with band energies (5 atoms, 490 k-points, bands at 224 k-points): 14 s on 4 vCPUs (AMD EPYC).", "Together these used 6.1 vCPU-minutes."]}}